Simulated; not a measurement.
{"material": "amorphous Sc₂O₃ on SiGe", "family": "amorphous insulators on silicon, germanium and other cubic channels", "design": {"channel": "SiGe", "host": "Sc", "guest": null, "share": 0.5, "nitrogen": 0}, "what": "band alignment of amorphous Sc₂O₃ and SiGe(001), as the mean of 9 stacks", "method": "A stack is periodic, with two abrupt interfaces on SiGe(001), and has no native oxide, interlayer or hydrogen. No fixed charge is added. The insulator has just enough extra anions to take the electrons of the faces' cut bonds. The channel is an unstrained, ordered cell of eight atoms, and not a random alloy. The insulator was melted and quenched between the faces by the learned potential PET-MAD, with every mass set to 25 u, under restraints that keep the channel whole, its back bonds free of anions, the anions apart and the film unpolarised. Then r²SCAN relaxed it for up to about eight steps at one k-point, with the channel's inner planes held, and lined up the two sides by the potentials at their atoms. The insulator's edges are medians over 5 cells of the glass alone, which PET-MAD quenched and r²SCAN relaxed. They are from PBE0 with 1/ε∞ of exact exchange, in one snapshot of PET-MAD's zero-point and 300 K vibrations. The channel's edges are HSE06's at r²SCAN's lattice, with the valence edge raised as spin–orbit coupling raises r²SCAN's. The code is our DFT code, but for the channel's lattice and spin–orbit shift and the glass's ε∞, which are VASP's. VASP is version 6.6.1, in our patched build r9 for the channel, and our patched build r10 for the permittivity. Stacks and cells of the glass are tested by their structures, with limits of our own, and those that fail are left out of the means. A stack fails if no chain of bonds leads through its insulator, if it holds a molecule of N₂, or if it partly crystallised. A cell of the glass fails for either of the last two reasons, and also counts as partly crystallised if neighbouring cations' bond-order vectors q₆ overlap by over 0.5 on average. One with a bond between two anions is also run in r²SCAN on 2×2×2 k-points, and fails unless it has a gap of at least 0.5 eV there. Any that fail several tests are counted under only one. The method's own check against measurements was made without these tests. In 1 of the 5 cells of the glass that count, the conduction edge passes over a different number of empty levels in the snapshot than at rest, so its shift with the vibrations is partly a change of level. PET-MAD gives forces in two ways, as the gradient of its energy and by a quicker direct prediction, which needn't agree with it. The glass alone was quenched with the gradient. The stacks, and the glasses in the method's own check against measurements, were quenched with the direct forces. On average, the middles of the stacks' films are 88% as dense as the glass. The optical permittivity is from r²SCAN in VASP.", "check_against_measurements": {"summary": "This method failed its check, against internal photoemission from one group on 12 channels and photoemission from seven groups on silicon. Between channels, a change in the insulator's conduction edge over the channel's valence edge was 0.68 eV off (root mean square), where 0.5 was allowed and predicting no change gives 0.70. A change of insulator was 0.69 eV off for electrons, against 0.64, and 0.87 for holes, against 0.92. Without silica, both were about twice as far off as predicting no change. Against internal photoemission, the conduction edges of insulators other than silica lay 0.5 eV too low on silicon, on average, and 0.5 eV too high on germanium. Barriers for holes were 0.7 eV too high on average, and Al₂O₃'s and HfO₂'s on silicon 0.9 to 2.3 eV too high. Nine of the alloy channels weren't compared, SiGe among them. The channel's gap, which the barrier for electrons subtracts, is unchecked, as are the density, the permittivity and the bonds.", "properties": {}}, "caveats": ["The potential feels no long-range field, and it sets where the ions near the interface end up, and so the interface's dipole. Melting eight pairs again in r²SCAN moved their mean barriers by up to 0.7 eV, and the standard errors leave that out.", "A stack has a gap if r²SCAN gives it over 0.3 eV at its one k-point. The others are averaged in, and the mean is unsound if they are the majority.", "By our own rule, a cell is partly crystallised if its cations' strongest Bragg peak is over half a perfect crystal's. Glassy ones have 0.15 to 0.4 of it, and some lie between.", "The hybrid's gaps of these glasses can miss those of real films by about 2 eV either way. Silica's is 9.9 eV against a measured 8.9 (Afanas'ev and Stesmans, 2000)."], "percent_of_stacks_with_a_gap": 88.889, "channel_gap_ev": 0.881, "values": {"electron_barrier_ev": 2.019, "hole_barrier_ev": 2.902, "insulator_gap_ev": 5.801, "density_g_cm3": 3.718, "optical_permittivity": 4.258}, "standard_errors_of_sampling": {"electron_barrier_ev": 0.158, "hole_barrier_ev": 0.135, "insulator_gap_ev": 0.154, "density_g_cm3": 0.042, "optical_permittivity": 0.049}, "standard_deviation_between_stacks_ev": 0.355, "with_the_glass_edges_from": {"r2scan": {"electron_barrier_ev": 1.433, "hole_barrier_ev": 2.005}, "hse06": {"electron_barrier_ev": 1.93, "hole_barrier_ev": 2.673}, "dielectric_dependent_pbe0_at_rest": {"electron_barrier_ev": 2.254, "hole_barrier_ev": 2.996}}, "tests_of_the_structures": {"stacks": {"calculated": 10, "passed": 9, "partly_crystallised": 1}, "cells_of_the_glass": {"calculated": 6, "passed": 5, "partly_crystallised": 1}}, "definitions": "The barrier for holes is the channel's valence edge less the insulator's, and that for electrons is the insulator's conduction edge less the channel's. By our own rule, the glass's valence edge passes over one filled level for every 20 anions, which in oxides usually puts it 0.2 to 0.7 eV under the highest, and with nitrogen can put it further. Its conduction edge passes over up to as many empty levels that are spread over fewer than ten atoms.", "run_times": ["r²SCAN and HSE06 on the channel's crystal in our DFT code (8 atoms): 40 s on 16 vCPUs (AMD EPYC).", "melt and quench of the insulator on the channel with PET-MAD, 10 runs (229 atoms): 610 to 1,362 s each on 16 vCPUs (AMD EPYC, Intel Xeon).", "r²SCAN relaxation of the stack in our DFT code, 10 runs (229 atoms): 195 to 388 s each on 16 vCPUs (AMD EPYC, Intel Xeon).", "melt, quench and vibrations of the glass with PET-MAD, on its energy's gradient, 6 runs (105 atoms): 5,042 to 5,521 s each on 4 vCPUs (AMD EPYC).", "r²SCAN relaxation of the glass in our DFT code, 6 runs (105 atoms): 100 to 505 s each on 16 vCPUs (AMD EPYC, Intel Xeon).", "levels of the glass in our DFT code, once with HSE06 and twice with dielectric-dependent PBE0, 6 runs (105 atoms): 187 to 273 s each on 16 vCPUs (AMD EPYC)."]}